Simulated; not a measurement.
{"material": "amorphous Ta₄₈Hf₂₆Al₁₅Nb₁₁ oxide", "nominal_atomic_percent": {"Al": 4.66, "Hf": 8.07, "Nb": 3.42, "O": 68.94, "Ta": 14.91}, "how_its_cells_were_made": "The learned potential PET-MAD-S 1.6 cooled 6 melts of about 100 atoms (starting temperature 4000 to 4400 K) at 88 to 98 K/ps, with its pressure corrected to DFT's, to 45% of their starting temperature, and then to 300 K in a few ps. VASP, in r²SCAN+rVV10 without spin, then relaxed each glass's atoms and volume at 0 K. Springs kept the hot anions from pairing. So fast a quench leaves more disorder than a real glass has, and the composition may really crystallise or unmix.", "cell": "Number 1 of 6. One cell's values scatter about the glass's.", "atoms_in_the_cell": {"Al": 5, "Hf": 8, "Nb": 4, "O": 71, "Ta": 15}, "structure": {"method": "A learned potential's quench, last relaxed in r²SCAN+rVV10 by our DFT code.", "cubic_cell_side_angstrom": 11.093, "positions_angstrom": {"Al": [[2.51, 10.94, 7.23], [0.04, 3.59, 7.4], [2.74, 6.29, 5.72], [0.57, 0.28, 9.47], [2.99, 7.24, 10.96]], "Hf": [[2.02, 0.88, 2.6], [3.8, 5.91, 2.43], [6.41, 7.83, 3.96], [8.7, 1.51, 8.55], [4.16, 9.43, 1.53], [10.1, 7.39, 3.09], [3.75, 1.53, 10.91], [7.1, 2.78, 0.44]], "Nb": [[9.0, 5.68, 5.84], [6.0, 6.65, 7.05], [4.71, 4.47, 9.92], [8.03, 5.33, 9.47]], "O": [[6.94, 2.51, 4.05], [10.83, 1.85, 9.86], [10.63, 3.2, 3.0], [8.49, 0.05, 7.01], [3.56, 1.6, 3.63], [3.12, 10.23, 5.72], [5.46, 2.09, 1.59], [4.44, 6.05, 6.49], [10.57, 9.95, 5.73], [8.05, 7.4, 2.75], [10.86, 8.08, 8.12], [5.84, 6.6, 2.22], [6.41, 4.74, 0.09], [9.64, 5.76, 1.84], [5.83, 8.42, 5.95], [3.05, 7.65, 1.6], [3.81, 4.06, 8.14], [6.13, 9.81, 1.4], [2.15, 4.84, 2.1], [5.77, 10.58, 7.61], [9.82, 10.81, 9.07], [8.37, 8.68, 7.18], [4.06, 8.63, 10.68], [10.59, 5.21, 6.83], [1.87, 2.16, 1.06], [0.01, 8.0, 1.36], [1.57, 6.87, 10.05], [9.79, 5.79, 9.28], [3.62, 1.3, 7.26], [9.25, 1.22, 4.4], [1.91, 6.31, 7.34], [7.71, 4.12, 2.05], [8.92, 9.87, 0.6], [4.78, 9.06, 3.46], [3.4, 0.12, 1.25], [4.76, 4.3, 3.15], [9.58, 7.2, 5.08], [3.26, 9.87, 8.4], [0.38, 6.06, 3.58], [3.78, 6.88, 4.19], [4.82, 2.78, 5.62], [1.83, 7.8, 5.27], [5.37, 2.69, 10.18], [1.08, 0.81, 4.46], [5.98, 5.4, 8.76], [1.39, 2.67, 6.82], [2.61, 4.57, 5.35], [8.26, 3.5, 9.84], [0.11, 4.22, 0.37], [7.92, 6.66, 10.89], [7.62, 1.08, 10.4], [4.03, 5.82, 0.02], [3.05, 3.53, 10.5], [0.04, 0.3, 2.21], [2.27, 9.82, 2.98], [7.9, 5.78, 7.5], [7.63, 9.37, 4.45], [5.1, 0.01, 10.33], [0.84, 10.83, 7.79], [6.84, 2.08, 7.76], [6.95, 9.33, 9.73], [9.7, 2.68, 7.44], [5.37, 7.86, 8.36], [8.87, 4.34, 4.6], [0.72, 10.24, 10.83], [2.17, 1.22, 9.73], [6.98, 6.33, 5.27], [0.82, 4.25, 8.9], [8.36, 1.78, 1.75], [6.25, 0.37, 5.33], [10.18, 9.42, 3.18]], "Ta": [[10.02, 9.68, 7.52], [3.13, 3.3, 6.59], [8.68, 2.72, 3.34], [7.21, 10.43, 0.01], [1.1, 3.04, 10.45], [10.71, 9.78, 1.15], [5.14, 2.57, 3.44], [0.26, 4.73, 2.25], [10.58, 11.04, 4.2], [0.56, 6.37, 8.56], [7.57, 5.95, 1.51], [5.54, 1.3, 6.75], [4.9, 9.55, 9.11], [7.18, 9.87, 6.18], [3.04, 8.93, 4.45]]}}, "density": {"method": "The volume that VASP's r²SCAN+rVV10 gave after the learned potential's quench.", "known_error": "It was 4% from the measured density (root mean square) in 45 oxide glasses and dense films.", "g_per_cm3": 7.04}, "thermal_conductivity": {"method": "Calculated by the harmonic theory of Allen and Feldman, in r²SCAN+rVV10 without spin, by our plane-wave PAW DFT code. That relaxed the cell's atoms again at its volume, to 0.003 eV/Å, and found its force constants by perturbation theory, at 500 eV and Γ. They were interpolated to 4×4×4 wavevectors, with the long-ranged forces of the Born charges. A mode's diffusivity sums its couplings to the others by the heat flux, and we gave that sum's delta function a Gaussian's standard deviation of 1.1 meV, which is four spacings of the lower half of the modes. The modes have Bose–Einstein statistics, and the structure is frozen at every temperature. Anharmonicity, the long free paths of sound waves, any electrons' heat and a film's interfaces are left out.", "known_error": "It usually reads low, and it failed its check on films. For about 55 bulk oxide glasses at room temperature, it gave a median 0.8 of the measured value, and 0.65 to 1.1 for eight in ten. About a quarter of those were measured as diffusivities, which we multiplied by our own heat capacities. For 19 oxide and nitride films the median was 0.8 too, but that range was 0.5 to 1.6, and it predicted the changes between one laboratory's films no better than assuming none. In–Zn and In–Ga–Zn oxides read 0.45 to 0.75, and no oxide of Hf or Zr could be checked. Other temperatures are nearly unchecked, and the cold values can be much lower still, as Si₃N₄'s was at 100 K.", "at_300_k_w_per_m_k": 0.68, "along_x_y_and_z_at_300_k_w_per_m_k": [0.726, 0.659, 0.656], "by_temperature_w_per_m_k": {"100 K": 0.345, "150 K": 0.468, "200 K": 0.559, "250 K": 0.629, "300 K": 0.68, "400 K": 0.749, "500 K": 0.79, "600 K": 0.815}}, "dielectric_response": {"method": "Perturbation theory in r²SCAN+rVV10 by our DFT code, on a shifted 2×2×2 mesh, with the ions' part from the harmonic modes at Γ. One soft mode can dominate that part in a cell.", "known_error": "These weren't themselves checked against measurements. In 356 oxide cells both constants were a median 2% above those of a method in VASP, whose static constant erred by about 25% against measured oxides. That one was 1.6 to 1.8 times too high for five of nine films with much La or Zr, and only 0.4 to 0.6 of the four highest measured constants, those of Nb₂O₅, SrTa₂O₆, LaLuO₃ and a bismuth borate.", "electronic_dielectric_constant": 4.05, "static_dielectric_constant": 15.6, "mean_born_charges_e": {"Al": 3.3, "Hf": 5.06, "Nb": 5.61, "O": -2.32, "Ta": 5.68}}, "run_times": ["r²SCAN+rVV10 relaxation, perturbation theory with a field and Allen–Feldman sums in our DFT code (103 atoms): 765 s on 16 vCPUs (AMD EPYC)."]}